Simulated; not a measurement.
{"formula": "MnGeAs2", "space_group": "I-42d", "property": "relaxed structure and ground state", "method": {"name": "MS2", "program": "VASP 6.6.1", "in_general": "The crystal is relaxed with density functional theory in VASP, a plane-wave PAW code, using MS2, a meta-GGA functional, with spin. DFT starts from a learned potential's guess (PET-MAD or PET-OMat) where that lies near the starting structure, and from the starting structure too where the guess goes far. A few collinear magnetic orders are tried wherever a moment survives, and the relaxation keeps the starting symmetry unless such an order lowers it. All this is at 0 K, for perfectly ordered crystals, without zero-point energy, spin–orbit coupling, a Hubbard U or long-range dispersion forces. VASP gives the energies, forces and stresses, and our own optimiser moves the atoms and the cell, with the stress corrected for the finite cutoff. In our tests, runs on one structure settled in states up to 0.17 eV per atom apart, and volumes were up to 8% too small."}, "structure": {"cell": {"a": 5.776, "c": 10.972}, "sites": [["Mn", "4a", 0, 0, 0], ["Ge", "4b", 0, 0, 0.5], ["As", "8d", 0.2613, 0.25, 0.125]], "relaxed_in": "MS2", "starting_structure": "a calculated one from the Alexandria database", "before_relaxation": {"space_group": "I-42d", "cell": {"a": 5.791, "c": 11.388}, "sites": [["Mn", "4a", 0, 0, 0], ["Ge", "4b", 0, 0, 0.5], ["As", "8d", 0.2445, 0.25, 0.125]]}}, "values": {"volume_Å3_per_atom": 22.88, "density_g_per_cm3": 5.03, "formation_energy_eV_per_atom": -0.074, "band_gap_eV": 1.01, "least_direct_gap_eV": 1.35, "magnetic_order": "antiferromagnetic", "net_spin_moment_μB_per_formula_unit": 0.0, "largest_atomic_spin_moment_μB": 3.97}, "notes_on_the_results": {"notes": ["Relaxed MnGeAs₂: space group I-42d, 8 atoms in the primitive cell, 22.88 Å³ per atom, 5.03 g/cm³", "Neighbours: Mn has 4 As at 2.50 Å [MnAs₄ tetrahedron]. Ge has 4 As at 2.42 Å [GeAs₄ tetrahedron]. As has 2 Ge at 2.42 Å and 2 Mn at 2.50 Å. The shortest Mn–Mn distance is 3.98 Å, Mn–Ge 3.98 Å and Ge–Ge 3.98 Å.", "Formation energy: −0.074 eV per atom, from antiferromagnetic distorted δ-Mn (space group I4/mmm, not its usual form), Ge (space group Fd-3m) and grey As (space group R-3m).", "Magnetism: antiferromagnetic, with no net moment. Spins are opposed in all of the Mn–Mn pairs at 3.98 Å. The spins form alternating (001) layers, 2.7 Å apart. The moments within atomic spheres, whose radii are about 0.4 of each atom's shortest bond and so grow with it, are Mn ±3.97 μB.", "This is the lowest state found from six collinear starts. On the structure relaxed from parallel spins, rougher runs with fewer k-points give the states these energies in meV per Mn, by the share of Mn–Mn pairs that are opposed: this order (all at 4.02 Å and none at 5.81 Å), −155; 3/4 at 4.02 Å and half at 5.81 Å, −125; half at 4.02 Å and none at 5.81 Å, −86; half at 4.02 Å and all at 5.81 Å, −85; parallel, 0. With each relaxed and with the full k-points, this state lies 164 meV per Mn below parallel spins. The list leaves out further states, from −65 up. In the list, the state at 0 is a metal.", "Band gap (MS2): 1.01 eV, indirect, from Γ to the zone-boundary point k = (0, 0, 1). The least direct gap is 1.35 eV, at a point near k = (0.06, 0.01, 0.33). Here k is in the reciprocal axes of the conventional cell."]}, "run_times": {"this_calculation": ["The learned potential PET-OMat, first guess at the structure, which DFT may not use (8 atoms): 14 s on 4 vCPUs (AMD EPYC).", "VASP, MS2 single point, 4 runs (8 atoms, spin-polarised, light settings): from 5.5 min (32 k-points) to 8.3 min (128 k-points) on 4 vCPUs, summing to 29 min.", "VASP, MS2 single point, 6 runs (spin-polarised): from 3.5 min (8 atoms, 5×5×5 k-mesh) to 19 min (16 atoms, 64 k-points, light settings) on 16 vCPUs, summing to 61 min.", "The learned potential PET-OMat, finite-difference Hessian to precondition DFT's relaxation, 2 runs (8 atoms): 10 s each on 4 vCPUs (AMD EPYC).", "VASP, MS2 relaxation, 2 runs (8 atoms, spin-polarised): 9.1 min (32 k-points, 3 steps) and 21 min (5×5×5 k-mesh, 6 steps) on 16 vCPUs.", "VASP, MS2 single point with band energies (8 atoms, 5×5×5 k-mesh, bands at 123 k-points, spin-polarised): 21 min on 16 vCPUs (AMD EPYC).", "Together these used 32 vCPU-hours."]}}